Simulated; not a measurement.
{"formula": "AuBS2", "space_group": "C2/c", "property": "Seebeck coefficient against doping and temperature", "of": {"carriers": "holes"}, "method": {"name": "Boltzmann equation at a constant relaxation time, on HSE06's bands with spin–orbit coupling, as our own script fitted them to its levels and r²SCAN's", "program": "The DFT code and BoltzTraP2 26.3.1", "known_error": "In our only tests with gaps over 1 eV in r²SCAN, on three oxides and TiCoSb, whose gaps reach 2.2 eV, it fell short of all 14 measured coefficients, typically by a third."}, "notes": ["BoltzTraP2 interpolated the bands from 529 k-points that symmetry leaves distinct, and misses further points near the edges by about 1 meV.", "Each mass is that of one parabolic band with as many holes and the same conductivity or Seebeck coefficient.", "The values without an axis are for grains of all orientations side by side. In so low a symmetry the axes are the conductivity's principal ones, which are found anew at each doping and temperature.", "While one sign of carrier conducts, the coefficient depends on how the relaxation time changes with energy, and not on its length. The second set of values has scattering in proportion to the density of states, which in doped crystals missed measurements by more, nearly always falling short, and sometimes had the wrong sign.", "The highest power factor is sought among the dopings of 10¹⁷ to 10²¹ per cm³ that give the coefficient the carriers' own sign, and leave the Fermi level within 0.5 eV of the gap.", "Doping only moves the Fermi level in the static crystal's bands, which is crude at 10²¹ per cm³. Phonon drag and polarons are left out, and whether the crystal can be so doped or so heated isn't calculated.", "The remaining notes are on the crystal's structure and ground state.", "The gap in r²SCAN+rVV10 is typically 20 to 30% too narrow, by our tests."], "structure": {"cell": {"a": 7.129, "b": 9.767, "c": 5.203, "beta": 113.86}, "sites": [["Au", "4e", 0, 0.0742, 0.25], ["B", "4e", 0, 0.4957, 0.25], ["S", "8f", 0.1489, 0.3944, 0.5882]], "relaxed_in": "r²SCAN+rVV10", "starting_structure": "a calculated one from the Alexandria database"}, "values": {"net_doping_per_cm3": [1e+18, 1e+19, 1e+20, 1e+21], "seebeck_coefficient_microvolt_per_K": {"300 K": [511, 315, 139, 34], "600 K": [605, 408, 218, 65], "900 K": [656, 458, 264, 91]}, "seebeck_coefficient_with_scattering_by_density_of_states_microvolt_per_K": {"300 K": [457, 262, 94, 27], "600 K": [550, 353, 168, 50], "900 K": [607, 410, 219, 70]}, "seebeck_coefficient_by_axis_microvolt_per_K": {"best conducting": {"300 K": [512, 316, 140, 34], "600 K": [608, 410, 220, 65], "900 K": [659, 461, 266, 91]}, "second": {"300 K": [513, 317, 141, 36], "600 K": [610, 412, 222, 69], "900 K": [662, 464, 269, 96]}, "third": {"300 K": [505, 309, 130, 24], "600 K": [587, 389, 198, 50], "900 K": [634, 436, 241, 75]}}, "conductivity_over_relaxation_time_1e18_per_ohm_m_s": {"300 K": [0.043, 0.43, 4.1, 34], "600 K": [0.04, 0.4, 3.9, 33], "900 K": [0.038, 0.38, 3.7, 32]}, "conductivity_over_relaxation_time_by_axis_1e18_per_ohm_m_s": {"best conducting": {"300 K": [0.066, 0.65, 6.4, 55], "600 K": [0.062, 0.62, 6.1, 54], "900 K": [0.059, 0.59, 5.8, 52]}, "second": {"300 K": [0.042, 0.42, 4.2, 37], "600 K": [0.041, 0.41, 4.0, 36], "900 K": [0.039, 0.39, 3.9, 36]}, "third": {"300 K": [0.02, 0.2, 1.9, 10], "600 K": [0.017, 0.17, 1.6, 10], "900 K": [0.015, 0.15, 1.4, 9.8]}}, "fermi_level_below_the_valence_band_top_eV": {"300 K": [-0.09, -0.03, 0.06, 0.28], "600 K": [-0.23, -0.11, 0.02, 0.27], "900 K": [-0.4, -0.22, -0.03, 0.26]}, "conductivity_mass_in_electron_masses": {"300 K": [0.66, 0.66, 0.68, 0.83], "600 K": [0.7, 0.71, 0.72, 0.84], "900 K": [0.75, 0.75, 0.76, 0.87]}, "seebeck_mass_in_electron_masses": {"300 K": [1.1, 1.1, 1.2, 1.1], "600 K": [1.2, 1.2, 1.2, 1.1], "900 K": [1.2, 1.2, 1.2, 1.1]}, "highest_power_factor_over_relaxation_time_1e10_W_per_m_K2_s": {"300 K": 8.0, "600 K": 21, "900 K": 34}, "doping_at_that_power_factor_per_cm3": {"300 K": 1e+20, "600 K": 3e+20, "900 K": 4e+20}, "seebeck_coefficient_at_that_power_factor_microvolt_per_K": {"300 K": 127, "600 K": 144, "900 K": 158}, "gap_of_these_bands_eV": 2.18}, "ground_state": {"method": "r²SCAN+rVV10", "program": "dft", "energy_above_hull_meV_per_atom": 74, "magnetic_order": "none"}, "notes_on_the_results": {"notes": ["The bands are r²SCAN's, corrected by a fit to HSE06's own levels at 57 k-points. Near the edges the fit misses a point that is left out of it by about 3 meV, on average.", "The bands have a gap of 2.18 eV, against a gap of 1.56 eV in r²SCAN with spin–orbit coupling.", "Within 0.3 eV of their top, the valence bands have maxima at a point near k = (0.5, 0, 0.07) (2 valleys). Here k is in the reciprocal axes of the conventional cell. Valleys with a barrier of under 15 meV between them count as one."]}, "run_times": {"this_property": ["r²SCAN single point, 2 runs (8 atoms): 7 s (60 k-points) and 12 s (252 k-points) on 4 vCPUs (AMD EPYC).", "r²SCAN single point with band energies, 3 runs (8 atoms, 60 k-points): from 6 s (bands at 15 k-points) to 15 s (bands at 131 k-points) on 4 vCPUs (AMD EPYC), summing to 30 s.", "r²SCAN+SOC single point with band energies, 6 runs (8 atoms, 60 k-points): from 4 s (bands at 14 k-points) to 33 s (bands at 76 k-points) on 16 vCPUs (AMD EPYC), summing to 91 s.", "Gaussian-process model of a hybrid's correction to the bands, 3 runs: 1 to 2 s each on 4 vCPUs (AMD EPYC), summing to 5 s.", "HSE06+SOC single point with band energies, 2 runs (8 atoms, 36 k-points, light settings): 48 s (bands at 19 k-points) and 54 s (bands at 24 k-points) on 16 vCPUs (AMD EPYC).", "BoltzTraP2, band interpolation and Boltzmann transport (8 atoms, 4 bands, 529 irreducible k-points): 7 s on 4 vCPUs (Intel Xeon).", "BoltzTraP2, band interpolation and search for valleys (8 atoms, 4 bands, 529 irreducible k-points): 4 s on 4 vCPUs (AMD EPYC).", "Together these used 56 vCPU-minutes."]}}